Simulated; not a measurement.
{"formula": "LiZn(CO3)(OH)", "space_group": "Pmn2_1", "property": "band gap under pressure", "method": {"name": "r²SCAN, from cells of slightly less and more volume with the shape and atoms relaxed, at 0 K", "program": "dft", "known_error": "In our tests of r²SCAN on nine mostly stiff crystals without moments, the gap's dE/d ln V was on average 1.0 eV from the measured one and its dE/dP 7 meV per GPa, though a soft crystal's error per GPa can be many times that."}, "notes": ["The remaining notes are on the crystal's structure and ground state.", "The gap in r²SCAN is typically 20 to 30% too narrow, by our tests."], "values": {"gap_slope_with_pressure_meV_per_GPa": 69.2, "gap_slope_with_log_volume_eV": -4.05, "least_direct_gap_slope_with_log_volume_eV": -4.09, "hydrostatic_bulk_modulus_GPa": 58.5}, "structure": {"cell": {"a": 3.305, "b": 5.292, "c": 9.531}, "sites": [["Li", "2a", 0, 0.1668, 0], ["Zn", "2a", 0, 0.4295, 0.338], ["H", "2a", 0, 0.6283, 0.029], ["C", "2a", 0, 0.9413, 0.2715], ["O", "2a", 0, 0.1485, 0.1996], ["O", "2a", 0, 0.5258, 0.9436], ["O", "2a", 0, 0.728, 0.2079], ["O", "2a", 0, 0.9549, 0.4061]], "relaxed_in": "r²SCAN", "starting_structure": "a calculated one from the Open Quantum Materials Database"}, "ground_state": {"method": "r²SCAN", "program": "dft", "energy_above_hull_meV_per_atom": 0, "band_gap_eV": 4.51, "magnetic_order": "none"}, "notes_on_the_results": {"notes": ["With 2% less and more volume (steps of 0.02 in ln V), and the shape and atoms relaxed, the pressure changes by +1.22 and −1.12 GPa, which is a bulk modulus of 58.5 GPa. Each 1% of volume changes a by 0.56%, b by 0.22% and c by 0.22%.", "The r²SCAN gap changes by +80 meV when squeezed and by −82 meV when stretched, so dE/d ln V is −4.05 eV and dE/dP is 69.2 meV per GPa.", "The least direct gap changes by +81 meV when squeezed and by −82 meV when stretched, so its dE/d ln V is −4.09 eV and its dE/dP is 69.8 meV per GPa."]}, "run_times": {"this_property": ["r²SCAN relaxation in a fixed cell, 6 runs (16 atoms, 240 k-points): from 11 s (3 steps) to 23 s (7 steps) on 16 vCPUs (AMD EPYC), summing to 1.8 min.", "r²SCAN single point with band energies, 3 runs (16 atoms, 60 k-points, bands at 46 k-points): 14 to 17 s each on 4 vCPUs (AMD EPYC), summing to 45 s.", "Together these used 31 vCPU-minutes."]}}